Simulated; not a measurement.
{"material": "amorphous B₂O₃ on monolayer MoSe₂", "family": "amorphous insulators on monolayer channels", "design": {"channel": "MoSe2", "host": "B", "guest": null, "share": 0.2, "nitrogen": 0}, "what": "one periodic stack of amorphous B₂O₃ and monolayer MoSe₂, with two interfaces", "formula": "Mo12B62H8O97Se24", "method": "A stack is periodic, with one perfect trigonal prismatic sheet of 12 formula units between the two faces of a film of the insulator. The film was melted and quenched alone by the learned potential PET-MAD, with every mass set to 25 u, and four hydrogens on each face, which extra anions balance (two H₂O in an oxide). Restraints kept it within 21 Å, the anions apart, and each hydrogen on an anion near its face. That potential, with D3's dispersion, laid the sheet on the film and set the stack's height. Then r²SCAN+rVV10 relaxed its atoms for up to about eight steps at Γ, and r²SCAN at one other k-point lined up the sheet and the film's middle by the potentials at their atoms. The insulator's edges are medians over 6 cells of the glass alone, which PET-MAD quenched and r²SCAN relaxed. They are from PBE0 with 1/ε∞ of exact exchange, in one snapshot of PET-MAD's zero-point and 300 K vibrations. The sheet is cut from the 2H crystal, as r²SCAN+rVV10 relaxes that. Its edges are the free sheet's in HSE06, each moved as spin–orbit coupling moves r²SCAN's. The code is our DFT code, but for the crystal, the spin–orbit shifts and the glass's ε∞, which are VASP's.", "check_against_measurements": {"summary": "This method failed its check, against 20 barriers for holes by photoemission on MoS₂ and WS₂ of one or more layers. A change of insulator was 1.31 eV off (root mean square), where 0.5 was allowed and predicting no change gives 1.28. The values were 1.0 eV off, and the worst, one each of TiO₂ and ZnO, 2.5 eV. Three changes of channel on silica were 0.95 eV off, against 0.57. Six conduction edges by internal photoemission were from 0.4 eV too low to 1.4 eV too high. These figures are from before hydrogen was tethered to the anions in the melt. The channel's gap, which the barrier for electrons subtracts, is unchecked, as are the density, the permittivity and the bonds.", "properties": {}}, "caveats": ["The barriers rest on the dipoles of the film's faces, which the potential and the assumed amount of hydrogen set, and the standard errors leave that out. The potential feels no long-range field, and nothing keeps a film unpolarised. So a stack's barriers are for the film's middle, between faces whose own can differ by 2 eV. An insulator that is grown on a sheet may meet it quite differently, and its screening of the sheet's gap isn't included.", "A stack has a gap if r²SCAN gives it over 0.3 eV at its one k-point. The others are averaged in, and the mean is unsound if they are the majority.", "By our own rule, a cell is partly crystallised if its cations' strongest Bragg peak is over half a perfect crystal's. Glassy ones have 0.15 to 0.4 of it, and some lie between.", "The hybrid's gaps of these glasses can miss those of real films by about 2 eV either way. Silica's is 9.9 eV against a measured 8.9 (Afanas'ev and Stesmans, 2000).", "The quick quench leaves defects in some films, such as molecules of water, or silicon with under four anions."], "this_stack": {"electron_barrier_ev": 3.182, "hole_barrier_ev": 5.403, "r2scan_gap_at_one_k_point_ev": 2.008}, "mean_of_all_stacks": {"electron_barrier_ev": 3.11, "hole_barrier_ev": 5.475, "percent_with_a_gap": 100.0}, "partly_crystallised": false, "strongest_bragg_peak_of_the_cations": 0.195, "closest_pair_across_without_hydrogen": {"atoms": "Se–O", "angstrom": 3.23}, "hydrogens_on_no_anion": 0, "oxygens_with_two_or_more_hydrogens": 1, "quench_ps": 14.4, "structure_from_learned_potential": {"lattice_angstrom": [[11.46, 0.0, 0.0], [-5.73, 9.924, 0.0], [0.0, 0.0, 27.522]], "sites_fractional": [["Mo", 0.1694, 0.665, 0.0583], ["Se", 0.8358, 0.3305, 0.9984], ["Se", 0.8363, 0.3312, 0.1187], ["Mo", 0.3366, 0.998, 0.0578], ["Se", 0.0013, 0.6637, 0.9988], ["Se", 0.0028, 0.6652, 0.1185], ["Mo", 0.17, 0.165, 0.0578], ["Se", 0.8363, 0.8318, 0.9978], ["Se", 0.8367, 0.8314, 0.1181], ["Mo", 0.3361, 0.4977, 0.0577], ["Se", 0.0025, 0.1646, 0.9982], ["Se", 0.0038, 0.1648, 0.1182], ["Mo", 0.5025, 0.8315, 0.0581], ["Se", 0.1684, 0.4979, 0.9981], ["Se", 0.1703, 0.4984, 0.1178], ["Mo", 0.503, 0.331, 0.0577], ["Se", 0.1697, 0.9979, 0.9977], ["Se", 0.17, 0.9984, 0.118], ["Mo", 0.6698, 0.6651, 0.0581], ["Se", 0.3363, 0.3313, 0.9975], ["Se", 0.337, 0.3318, 0.1176], ["Mo", 0.8367, 0.9981, 0.0583], ["Se", 0.5032, 0.6652, 0.9979], ["Se", 0.5023, 0.6645, 0.1179], ["Mo", 0.6697, 0.1641, 0.0585], ["Se", 0.336, 0.8309, 0.9977], ["Se", 0.336, 0.8317, 0.1183], ["Mo", 0.8356, 0.4972, 0.0586], ["Se", 0.5039, 0.1642, 0.9977], ["Se", 0.5025, 0.1647, 0.1181], ["Mo", 0.0029, 0.8318, 0.058], ["Se", 0.6702, 0.4983, 0.9979], ["Se", 0.6688, 0.4983, 0.1183], ["Mo", 0.0025, 0.3309, 0.0583], ["Se", 0.6701, 0.9978, 0.9984], ["Se", 0.6694, 0.9972, 0.1185], ["O", 0.0157, 0.4112, 0.7738], ["O", 0.9448, 0.3956, 0.4114], ["B", 0.5609, 0.673, 0.6248], ["O", 0.46, 0.7849, 0.4251], ["O", 0.0822, 0.2185, 0.8734], ["O", 0.3954, 0.4043, 0.3612], ["B", 0.0387, 0.8061, 0.5194], ["B", 0.4029, 0.7852, 0.4687], ["B", 0.3184, 0.9548, 0.831], ["O", 0.1824, 0.3653, 0.3482], ["B", 0.742, 0.4353, 0.5337], ["B", 0.5546, 0.0532, 0.857], ["O", 0.3768, 0.6913, 0.5044], ["O", 0.4529, 0.6319, 0.7605], ["O", 0.917, 0.0814, 0.5255], ["B", 0.1085, 0.3295, 0.2393], ["B", 0.6476, 0.3216, 0.3414], ["O", 0.7917, 0.3588, 0.7956], ["O", 0.1277, 0.6943, 0.8938], ["O", 0.068, 0.2466, 0.7462], ["B", 0.7482, 0.4338, 0.6509], ["B", 0.9657, 0.5191, 0.3997], ["B", 0.6297, 0.9146, 0.6052], ["O", 0.7074, 0.3158, 0.5547], ["O", 0.7493, 0.1511, 0.3424], ["O", 0.1588, 0.8126, 0.5083], ["O", 0.4841, 0.1775, 0.5755], ["B", 0.7518, 0.2178, 0.3003], ["O", 0.5751, 0.999, 0.6101], ["O", 0.7351, 0.8011, 0.3152], ["O", 0.2488, 0.1075, 0.3827], ["B", 0.2157, 0.2599, 0.8633], ["O", 0.3295, 0.2095, 0.6246], ["O", 0.3211, 0.4841, 0.5411], ["O", 0.2912, 0.5784, 0.699], ["B", 0.6997, 0.5736, 0.5955], ["O", 0.3506, 0.3245, 0.4641], ["B", 0.835, 0.9043, 0.2887], ["O", 0.1744, 0.2161, 0.6777], ["O", 0.7545, 0.5501, 0.6362], ["O", 0.6526, 0.2632, 0.3843], ["B", 0.7727, 0.0816, 0.8649], ["B", 0.0606, 0.6966, 0.3419], ["B", 0.8346, 0.9741, 0.7216], ["B", 0.2909, 0.0287, 0.4063], ["B", 0.741, 0.2402, 0.8192], ["O", 0.5353, 0.7063, 0.3608], ["O", 0.6993, 0.3018, 0.2993], ["O", 0.3017, 0.5871, 0.3837], ["O", 0.2523, 0.1645, 0.8537], ["B", 0.0199, 0.3324, 0.738], ["O", 0.8213, 0.1876, 0.833], ["O", 0.9122, 0.6407, 0.8634], ["O", 0.5527, 0.8216, 0.2859], ["B", 0.9782, 0.3181, 0.5906], ["B", 0.2227, 0.3049, 0.4605], ["O", 0.6035, 0.8594, 0.7846], ["O", 0.1967, 0.6795, 0.2254], ["O", 0.0932, 0.351, 0.5645], ["B", 0.3904, 0.5795, 0.5065], ["B", 0.2223, 0.0994, 0.3337], ["O", 0.3429, 0.9308, 0.6431], ["O", 0.7447, 0.9538, 0.5807], ["O", 0.5122, 0.9643, 0.7361], ["B", 0.1257, 0.9989, 0.5741], ["O", 0.3778, 0.8322, 0.3263], ["B", 0.9884, 0.0831, 0.8747], ["B", 0.3584, 0.6536, 0.7382], ["O", 0.4954, 0.9869, 0.2633], ["B", 0.9971, 0.599, 0.8828], ["O", 0.3248, 0.9383, 0.7827], ["B", 0.3876, 0.8821, 0.7574], ["B", 0.9297, 0.397, 0.6635], ["O", 0.6621, 0.6902, 0.7956], ["O", 0.6771, 0.7018, 0.2131], ["O", 0.6399, 0.0181, 0.8793], ["O", 0.993, 0.5612, 0.3522], ["O", 0.6547, 0.6633, 0.5984], ["B", 0.9151, 0.6495, 0.8138], ["O", 0.5565, 0.4568, 0.4219], ["O", 0.6952, 0.5172, 0.5515], ["B", 0.2642, 0.8985, 0.4803], ["O", 0.4749, 0.5637, 0.4748], ["O", 0.2032, 0.3955, 0.434], ["O", 0.6052, 0.1683, 0.8296], ["B", 0.7916, 0.7655, 0.7781], ["O", 0.9667, 0.5837, 0.7874], ["B", 0.8827, 0.1353, 0.2596], ["B", 0.4309, 0.6918, 0.3896], ["O", 0.8454, 0.4385, 0.6814], ["O", 0.8541, 0.0357, 0.8817], ["B", 0.3079, 0.8704, 0.3559], ["B", 0.0444, 0.878, 0.3007], ["B", 0.6098, 0.2675, 0.5904], ["O", 0.369, 0.9904, 0.3797], ["O", 0.949, 0.0529, 0.6959], ["O", 0.326, 0.746, 0.7552], ["O", 0.244, 0.4999, 0.621], ["O", 0.3166, 0.3891, 0.864], ["B", 0.461, 0.4483, 0.4548], ["B", 0.2318, 0.4516, 0.3889], ["O", 0.2431, 0.2141, 0.3109], ["O", 0.9531, 0.4658, 0.889], ["O", 0.2401, 0.3704, 0.2318], ["O", 0.9223, 0.703, 0.5016], ["B", 0.2224, 0.4501, 0.5753], ["O", 0.0158, 0.1976, 0.2468], ["B", 0.5696, 0.7264, 0.7817], ["O", 0.4186, 0.9737, 0.8627], ["B", 0.4546, 0.9619, 0.6277], ["O", 0.0949, 0.057, 0.612], ["B", 0.3573, 0.1461, 0.5879], ["O", 0.8181, 0.4673, 0.4926], ["O", 0.874, 0.1889, 0.5921], ["B", 0.336, 0.5495, 0.6573], ["O", 0.2531, 0.9934, 0.4527], ["B", 0.8909, 0.2839, 0.4414], ["B", 0.9017, 0.5938, 0.4753], ["O", 0.0697, 0.4268, 0.2372], ["O", 0.8128, 0.0025, 0.2704], ["O", 0.1767, 0.779, 0.3664], ["B", 0.6153, 0.9413, 0.7459], ["B", 0.3292, 0.5135, 0.8707], ["B", 0.5167, 0.4184, 0.3752], ["B", 0.9248, 0.4503, 0.7854], ["O", 0.9627, 0.4133, 0.6151], ["O", 0.8866, 0.7346, 0.7898], ["B", 0.7202, 0.1929, 0.3853], ["O", 0.7703, 0.1752, 0.4279], ["O", 0.8154, 0.2066, 0.2603], ["O", 0.0258, 0.8892, 0.5516], ["O", 0.8273, 0.8683, 0.7459], ["O", 0.2183, 0.5252, 0.877], ["O", 0.4636, 0.5684, 0.6511], ["B", 0.9993, 0.1883, 0.4967], ["O", 0.199, 0.9375, 0.8505], ["B", 0.8468, 0.0769, 0.5656], ["O", 0.1204, 0.1999, 0.4842], ["O", 0.5547, 0.79, 0.6253], ["O", 0.5905, 0.4002, 0.3403], ["O", 0.9571, 0.9144, 0.2821], ["O", 0.0287, 0.9888, 0.8699], ["O", 0.9606, 0.2756, 0.4792], ["O", 0.7305, 0.002, 0.7188], ["O", 0.455, 0.6247, 0.8712], ["O", 0.2567, 0.0505, 0.5599], ["B", 0.16, 0.0304, 0.8579], ["O", 0.982, 0.336, 0.6911], ["O", 0.0053, 0.7461, 0.3094], ["B", 0.0624, 0.1705, 0.7058], ["O", 0.6424, 0.3106, 0.637], ["O", 0.3759, 0.8862, 0.4765], ["O", 0.9628, 0.6094, 0.4316], ["B", 0.6057, 0.7777, 0.3216], ["O", 0.1738, 0.9792, 0.3099], ["B", 0.2749, 0.3267, 0.3387], ["B", 0.4744, 0.8808, 0.2915], ["B", 0.1386, 0.5573, 0.231], ["B", 0.1975, 0.1584, 0.6382], ["H", 0.2592, 0.2987, 0.2382], ["H", 0.7125, 0.6669, 0.2371], ["H", 0.569, 0.0128, 0.241], ["H", 0.6203, 0.7267, 0.2308], ["H", 0.1456, 0.7838, 0.8848], ["H", 0.2333, 0.6158, 0.8812], ["H", 0.0273, 0.4481, 0.8923], ["H", 0.5247, 0.6022, 0.8663]]}, "structure_after_r2scan": {"lattice_angstrom": [[11.46, 0.0, 0.0], [-5.73, 9.924, 0.0], [0.0, 0.0, 27.522]], "sites_fractional": [["Mo", 0.1788, 0.6829, 0.0669], ["Se", 0.8451, 0.3489, 0.0061], ["Se", 0.8455, 0.3495, 0.1272], ["Mo", 0.3459, 0.0163, 0.0668], ["Se", 0.0121, 0.6822, 0.0064], ["Se", 0.0116, 0.6828, 0.1271], ["Mo", 0.1792, 0.1826, 0.0662], ["Se", 0.8452, 0.849, 0.0057], ["Se", 0.8459, 0.8497, 0.1269], ["Mo", 0.3451, 0.5157, 0.0668], ["Se", 0.012, 0.1828, 0.006], ["Se", 0.0121, 0.1819, 0.1263], ["Mo", 0.5118, 0.8492, 0.0668], ["Se", 0.1784, 0.516, 0.0067], ["Se", 0.1784, 0.5162, 0.1272], ["Mo", 0.5123, 0.3492, 0.0665], ["Se", 0.1794, 0.0158, 0.006], ["Se", 0.1785, 0.0159, 0.1269], ["Mo", 0.6791, 0.683, 0.0666], ["Se", 0.3458, 0.3497, 0.006], ["Se", 0.3455, 0.3488, 0.1268], ["Mo", 0.8452, 0.0152, 0.0663], ["Se", 0.5117, 0.6827, 0.0063], ["Se", 0.512, 0.6824, 0.1271], ["Mo", 0.6789, 0.1827, 0.0668], ["Se", 0.3457, 0.8495, 0.0065], ["Se", 0.3453, 0.8495, 0.1272], ["Mo", 0.8453, 0.5156, 0.0666], ["Se", 0.5126, 0.1824, 0.0061], ["Se", 0.5125, 0.1829, 0.1272], ["Mo", 0.0118, 0.8493, 0.0664], ["Se", 0.679, 0.5162, 0.0061], ["Se", 0.6789, 0.5161, 0.1269], ["Mo", 0.0118, 0.3494, 0.0667], ["Se", 0.6781, 0.0157, 0.0064], ["Se", 0.6791, 0.0159, 0.1271], ["O", 0.0368, 0.4482, 0.7592], ["O", 0.9367, 0.401, 0.4043], ["B", 0.5511, 0.6667, 0.6114], ["O", 0.3649, 0.7575, 0.4259], ["O", 0.1525, 0.227, 0.8777], ["O", 0.382, 0.4192, 0.351], ["B", 0.0005, 0.7805, 0.5135], ["B", 0.3719, 0.7871, 0.4737], ["B", 0.3737, 0.951, 0.8396], ["O", 0.1553, 0.3512, 0.3499], ["B", 0.6941, 0.4, 0.52], ["B", 0.6121, 0.0536, 0.8625], ["O", 0.393, 0.7135, 0.5084], ["O", 0.4736, 0.6193, 0.7459], ["O", 0.9157, 0.0843, 0.5169], ["B", 0.0538, 0.3074, 0.2459], ["B", 0.6291, 0.3315, 0.3295], ["O", 0.8276, 0.3664, 0.8015], ["O", 0.1974, 0.6927, 0.9049], ["O", 0.0699, 0.2697, 0.7339], ["B", 0.7237, 0.426, 0.6359], ["B", 0.9401, 0.5168, 0.3915], ["B", 0.6393, 0.9176, 0.6026], ["O", 0.6638, 0.2828, 0.5419], ["O", 0.715, 0.1475, 0.3305], ["O", 0.1184, 0.7934, 0.4971], ["O", 0.4533, 0.1313, 0.5736], ["B", 0.7062, 0.2032, 0.2867], ["O", 0.5997, 0.0089, 0.6178], ["O", 0.6971, 0.8033, 0.3204], ["O", 0.2093, 0.103, 0.3855], ["B", 0.2863, 0.2631, 0.8718], ["O", 0.3044, 0.1846, 0.6167], ["O", 0.3129, 0.4903, 0.534], ["O", 0.3009, 0.5844, 0.6909], ["B", 0.6645, 0.5521, 0.5768], ["O", 0.3465, 0.345, 0.4548], ["B", 0.7859, 0.8853, 0.285], ["O", 0.1541, 0.2246, 0.6616], ["O", 0.7299, 0.538, 0.6164], ["O", 0.648, 0.2843, 0.3731], ["B", 0.8362, 0.0944, 0.8663], ["B", 0.0341, 0.6958, 0.3338], ["B", 0.8876, 0.9685, 0.7372], ["B", 0.2573, 0.03, 0.4093], ["B", 0.7892, 0.2492, 0.8248], ["O", 0.5074, 0.7349, 0.3697], ["O", 0.6607, 0.2938, 0.2863], ["O", 0.2688, 0.5847, 0.3674], ["O", 0.32, 0.1643, 0.8661], ["B", 0.0243, 0.3571, 0.7252], ["O", 0.8774, 0.2039, 0.8361], ["O", 0.9819, 0.6475, 0.8783], ["O", 0.4991, 0.7844, 0.2853], ["B", 0.9672, 0.3215, 0.5806], ["B", 0.2188, 0.3263, 0.4541], ["O", 0.6257, 0.8268, 0.7852], ["O", 0.1559, 0.6587, 0.2615], ["O", 0.0835, 0.3606, 0.5545], ["B", 0.3943, 0.5948, 0.5039], ["B", 0.187, 0.0948, 0.3359], ["O", 0.3862, 0.9538, 0.6636], ["O", 0.7437, 0.954, 0.5723], ["O", 0.5695, 0.9739, 0.7462], ["B", 0.0928, 0.9675, 0.5712], ["O", 0.3674, 0.8523, 0.3287], ["B", 0.0545, 0.0927, 0.878], ["B", 0.3838, 0.6557, 0.7286], ["O", 0.4358, 0.9344, 0.2493], ["B", 0.0693, 0.6018, 0.8898], ["O", 0.3736, 0.9339, 0.791], ["B", 0.4371, 0.8881, 0.7611], ["B", 0.9108, 0.4017, 0.6519], ["O", 0.68, 0.6554, 0.778], ["O", 0.6965, 0.7143, 0.228], ["O", 0.7035, 0.0207, 0.8806], ["O", 0.9678, 0.5594, 0.3444], ["O", 0.6294, 0.6497, 0.5786], ["B", 0.943, 0.6525, 0.8321], ["O", 0.5476, 0.4794, 0.4107], ["O", 0.6378, 0.4757, 0.536], ["B", 0.2384, 0.8994, 0.4818], ["O", 0.4759, 0.582, 0.4702], ["O", 0.2018, 0.4257, 0.432], ["O", 0.6553, 0.1715, 0.8373], ["B", 0.8131, 0.7475, 0.7881], ["O", 0.9794, 0.599, 0.7942], ["B", 0.8231, 0.1041, 0.2512], ["B", 0.3809, 0.6942, 0.387], ["O", 0.821, 0.4379, 0.6679], ["O", 0.9209, 0.0505, 0.8807], ["B", 0.2798, 0.8741, 0.3548], ["B", 0.004, 0.8756, 0.3006], ["B", 0.5778, 0.2389, 0.5813], ["O", 0.3308, 0.9875, 0.3825], ["O", 0.0017, 0.0454, 0.7109], ["O", 0.369, 0.7567, 0.7477], ["O", 0.2296, 0.5052, 0.6133], ["O", 0.3892, 0.3914, 0.8703], ["B", 0.4574, 0.4694, 0.4462], ["B", 0.2064, 0.4565, 0.3838], ["O", 0.2244, 0.211, 0.3111], ["O", 0.0286, 0.4691, 0.8853], ["O", 0.1841, 0.352, 0.234], ["O", 0.8825, 0.6702, 0.5], ["B", 0.212, 0.4572, 0.5672], ["O", 0.961, 0.1742, 0.248], ["B", 0.5903, 0.6984, 0.7707], ["O", 0.4775, 0.9686, 0.8691], ["B", 0.4887, 0.9785, 0.6419], ["O", 0.0677, 0.0449, 0.6033], ["B", 0.3282, 0.1035, 0.5866], ["O", 0.7774, 0.4393, 0.4807], ["O", 0.8704, 0.1891, 0.5837], ["B", 0.3294, 0.55, 0.6472], ["O", 0.2348, 0.0032, 0.4574], ["B", 0.8746, 0.2835, 0.4307], ["B", 0.862, 0.5708, 0.4678], ["O", 0.0182, 0.4048, 0.2557], ["O", 0.7545, 0.97, 0.2591], ["O", 0.1483, 0.7771, 0.3591], ["B", 0.661, 0.9339, 0.7548], ["B", 0.4009, 0.5153, 0.8775], ["B", 0.5046, 0.4357, 0.3644], ["B", 0.9493, 0.4701, 0.7856], ["O", 0.9411, 0.4125, 0.603], ["O", 0.8746, 0.7186, 0.8241], ["B", 0.7023, 0.2013, 0.3732], ["O", 0.7533, 0.1809, 0.4151], ["O", 0.7516, 0.172, 0.2462], ["O", 0.9906, 0.8652, 0.5465], ["O", 0.8832, 0.8663, 0.7634], ["O", 0.2936, 0.5251, 0.8927], ["O", 0.451, 0.5599, 0.6355], ["B", 0.9909, 0.1909, 0.4867], ["O", 0.2573, 0.9356, 0.8608], ["B", 0.8452, 0.0778, 0.5571], ["O", 0.1171, 0.2146, 0.475], ["O", 0.5626, 0.7903, 0.6204], ["O", 0.5769, 0.4147, 0.3295], ["O", 0.9162, 0.9132, 0.2847], ["O", 0.0901, 0.9945, 0.8758], ["O", 0.9394, 0.2658, 0.4683], ["O", 0.7859, 0.9999, 0.7338], ["O", 0.523, 0.6277, 0.8692], ["O", 0.2227, 0.9935, 0.565], ["B", 0.222, 0.0312, 0.8679], ["O", 0.9691, 0.349, 0.6805], ["O", 0.9696, 0.7432, 0.3047], ["B", 0.0716, 0.18, 0.7014], ["O", 0.6185, 0.2993, 0.6252], ["O", 0.352, 0.8908, 0.4871], ["O", 0.9231, 0.5987, 0.4237], ["B", 0.5661, 0.7734, 0.3251], ["O", 0.132, 0.9744, 0.3127], ["B", 0.2554, 0.3268, 0.336], ["B", 0.4298, 0.8542, 0.2866], ["B", 0.0932, 0.5358, 0.2587], ["B", 0.1737, 0.1493, 0.6276], ["H", 0.2034, 0.2795, 0.2308], ["H", 0.6947, 0.6361, 0.2419], ["H", 0.495, 0.9381, 0.2238], ["H", 0.6041, 0.6947, 0.2286], ["H", 0.214, 0.7841, 0.903], ["H", 0.3085, 0.6155, 0.8976], ["H", 0.1022, 0.4507, 0.8895], ["H", 0.5917, 0.6047, 0.8626]]}, "definitions": "The barrier for holes is the channel's valence edge less the insulator's, and that for electrons is the insulator's conduction edge less the channel's. By our own rule, the glass's valence edge passes over one filled level for every 20 anions, which in oxides usually puts it 0.2 to 0.7 eV under the highest, and with nitrogen can put it further. Its conduction edge passes over up to as many empty levels that are spread over fewer than ten atoms.", "run_times": ["r²SCAN and HSE06 on the channel in our DFT code, 2 runs (3 to 12 atoms): 10 to 58 s each on 16 vCPUs (AMD EPYC).", "melt, quench and vibrations of the glass with PET-MAD, 6 runs (130 atoms): 1,594 to 1,760 s each on 4 vCPUs (Intel Xeon).", "r²SCAN relaxation of the glass in our DFT code, 6 runs (130 atoms): 505 to 1,236 s each on 16 vCPUs (AMD EPYC, Intel Xeon).", "levels of the glass in our DFT code, once with HSE06 and twice with dielectric-dependent PBE0, 6 runs (130 atoms): 222 to 370 s each on 16 vCPUs (AMD EPYC, Intel Xeon).", "melt and quench of the film with PET-MAD, 16 runs (167 atoms): 1,559 to 3,298 s each on 4 vCPUs (AMD EPYC, Intel Xeon).", "relaxation of the sheet on the film with PET-MAD and D3, 16 runs (203 atoms): 794 to 1,612 s each on 4 vCPUs (AMD EPYC).", "r²SCAN+rVV10 relaxation of the stack in our DFT code, 16 runs (203 atoms): 76 to 154 s each on 16 vCPUs (AMD EPYC, Intel Xeon)."]}